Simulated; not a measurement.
{"formula": "C6H13NO3", "space_group": "P-1", "property": "band gap", "method": {"name": "HSE06, without phonons or spin–orbit coupling, but for the values that name the coupling", "program": "dft", "known_error": "In our tests on crystals of molecules or rare-gas atoms, HSE06's gap was 2 to 4.6 eV narrower than our G₀W₀'s and 3.8 narrower than one measured band gap, though 0.3 above one edge of absorption."}, "notes": ["Coordinates of k are in the reciprocal axes of the conventional cell."], "structure": {"cell": {"a": 5.772, "b": 7.042, "c": 9.478, "alpha": 83.72, "beta": 73.62, "gamma": 78.96}, "sites": [["C", "2i", -0.0091, 0.2616, 0.4235], ["C", "2i", 0.1705, 0.3937, 0.3412], ["C", "2i", 0.2064, 0.1847, 1.0043], ["C", "2i", 0.2638, 0.0363, 0.7852], ["C", "2i", 0.3605, 0.3353, 0.9255], ["C", "2i", 0.4257, 0.1773, 0.697], ["H", "2i", 0.0116, 0.2369, 1.0114], ["H", "2i", 0.0115, 0.7542, 0.4603], ["H", "2i", 0.0539, 0.1177, 0.3799], ["H", "2i", 0.1941, 0.6861, 0.5869], ["H", "2i", 0.0718, 0.0918, 0.7855], ["H", "2i", 0.1719, 0.4232, 0.7631], ["H", "2i", 0.2293, 0.1528, 0.1151], ["H", "2i", 0.2919, 0.4729, 0.9777], ["H", "2i", 0.3228, 0.8954, 0.7372], ["H", "2i", 0.383, 0.877, 0.3048], ["H", "2i", 0.4094, 0.2051, 0.5842], ["H", "2i", 0.4687, 0.4653, 0.7131], ["H", "2i", 0.4487, 0.7124, 0.0738], ["O", "2i", 0.1111, 0.5215, 0.2476], ["O", "2i", 0.2827, 0.0073, 0.9326], ["O", "2i", 0.3747, 0.3664, 0.3709], ["N", "2i", 0.3526, 0.3646, 0.7692]], "relaxed_in": "r²SCAN+rVV10", "starting_structure": "a measured one from the Crystallography Open Database"}, "values": {"band_gap_eV": 6.51, "gap_type": "indirect, but nearly direct", "valence_top_at": "zone-boundary point k = (0.5, 0, 0.5)", "conduction_bottom_at": "zone-boundary point k = (0, 0.5, 0)", "least_direct_gap_eV": 6.52, "least_direct_gap_at": "zone-boundary point k = (0.5, 0.5, 0)", "band_gap_with_spin_orbit_eV": 6.51}, "ground_state": {"method": "r²SCAN+rVV10", "program": "dft", "energy_above_hull_meV_per_atom": 134, "band_gap_eV": 5.21, "magnetic_order": "none"}, "notes_on_the_results": {"notes": ["Spin–orbit coupling doesn't change the gap in r²SCAN on this structure, and so is taken not to change HSE06's.", "The remaining notes are on the crystal's structure and ground state.", "Its volume ends 8% smaller than in the measured structure from which it began. The calculation leaves out thermal and zero-point expansion.", "Another structure of this formula, in space group Pna2_1, made of separate C₆H₁₁O₂N and H₂O groups, lies 53 meV per atom below the crystal."]}, "run_times": {"this_property": ["HSE06 single point with band energies (46 atoms, 18 k-points, bands at 6 k-points): 24 s on 16 vCPUs (Intel Xeon).", "r²SCAN single point, 2 runs (46 atoms): 5 s (32 k-points) and 14 s (112 k-points) on 16 vCPUs.", "r²SCAN single point with band energies, 3 runs (46 atoms, 32 k-points): from 7 s (bands at 30 k-points) to 41 s (bands at 131 k-points) on 16 vCPUs, summing to 65 s.", "r²SCAN+SOC single point with band energies (46 atoms, 32 k-points, with a search for the band edges over many further k-points): 19 s on 16 vCPUs (AMD EPYC).", "Together these used 34 vCPU-minutes.", "Of these, the runs added for a study of the band edges with spin–orbit coupling (methods run: r²SCAN, r²SCAN+SOC) used 27 vCPU-minutes.", "A calculation may also rest on runs that weren't added for it."]}}